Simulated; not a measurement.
{"molecule": "Ir(SiH3)(CO)3", "what": "How tricarbonyl(silyl)iridium ionises, takes up an electron and breaks into ions, in the gas", "formula": "C3H3IrO3Si", "ligands": {"SiH3": "silyl", "CO": "carbonyl"}, "about": "Each species is calculated as one molecule in vacuum, in its lowest form found. Molecules are chosen to fill series, and some have never been made.", "series": ["The ions of M(SiH3)(CO)3, in the gas", "The ions of Ir(CO)3X, in the gas", "The ions of Ir(SiH3)(CO)ₙ, in the gas", "Ions by the loss of SiH3 from M(SiH3)(CO)3, in the gas", "Ions by the loss of X from Ir(CO)3X, in the gas", "Ions by the loss of SiH3 from Ir(SiH3)(CO)ₙ, in the gas", "Ions by the loss of CO from M(SiH3)(CO)3, in the gas", "Ions by the loss of CO from Ir(CO)3X, in the gas", "Ions by the loss of CO from Ir(SiH3)(CO)ₙ, in the gas"], "method": {"program": "PySCF 2.15.1, with density fitting. Our own code converges most of its orbitals, by direct minimisation, moves the atoms, and does some of its sums in a faster order.", "structures": "Relaxed in ωB97X-D3(BJ) and def2-TZVP (def2-SVP on C and H past 12 atoms), with core potentials beyond Kr, and with diffuse s and p functions for an anion. Differences of its forces gave the harmonic vibrations. Hirshfeld's charges and spins rest on spherical, spin-restricted Hartree–Fock atoms in their ground configurations, with fractional fillings.", "search": "A neutral's shapes, conformers and spins were searched with the learned potential OrbMol-v2, and then with DFT. Each ion was relaxed in its likely spins, first in def2-SVP, from the neutral's structure, from forms that the potential proposed and, with up to 8 atoms, from stretched and bent ones. It's the lowest form that any start reached, even if its bonds changed. Other isomers weren't searched for, and may lie lower.", "energies": "Differences of single points on those structures, with all electrons and scalar relativity (X2C), in x2c-TZVPPall with diffuse s, p and d functions (on H, x2c-TZVPall with a diffuse s). Each electronic state is the lowest found in ωB97X-D3(BJ), and the other methods start from it. Open shells are unrestricted, and so is a singlet where that was found to lower it. The main method is ωB97M-V, whose VV10 term is added after convergence, and B2GP-PLYP is a double hybrid. Each species has the spin that is lowest in ωB97M-V, unless all three other functionals put another lower. PBE0, and r²SCAN more so, tend to spread a hole or an extra electron too widely, which makes such ions too stable. An anion counts only if it holds its electron, in ωB97M-V and at its own structure, since the energy of one that doesn't depends on the basis.", "CCSD(T)": "On BHandHLYP's determinant of the same state, in x2c-QZVPPall with diffuse s to f functions (on H, x2c-TZVPPall with diffuse s and p). The empty orbitals are cut to the natural ones with fillings over about 10⁻⁴, and MP2 adds the rest. The valence is correlated, with the outer core of groups 1 to 12 and the filled d shell of groups 13 and 14. It isn't extrapolated to a complete basis.", "shared_terms": "Every method's value includes the same spin–orbit shift, from two-component X2C with Boettger's screening, in a split-valence basis, with 30% exact and 70% non-collinear Slater exchange, whose spin part is scaled where a transition metal's spin would otherwise change. In tests that scaling itself lowered a state by up to 0.14 eV (2% of an ionisation energy), and which states had it isn't recorded. The shift can also miss much of a degenerate level's lowering, which matters most in small radicals of heavy metals. Adiabatic values and thresholds are for 0 K, with the same unscaled zero-point energies. Vertical ones have none. An affinity is positive where the anion lies below the neutral.", "neutrals_whose_search_was_refined_in_PBE0-D3(BJ)_in_dft": ["Ir(CO)3", "SiH3", "CO"]}, "checks_against_measurements": ["On 24 measured vertical ionisation energies of transition metals' compounds (d⁰ and d¹⁰ halides and oxides, metallocenes and two carbonyls), ωB97M-V is off by a mean of 0.22 eV (2.3%), which passes the limit of 5% that was set beforehand, as do its trends. It had no case like this one, so this counts as unchecked.", "On 23 measured adiabatic ionisation energies of transition metals' compounds (small oxides, carbonyls, Cp compounds and three monofluorides), ωB97M-V is off by a mean of 0.22 eV (2.9%), which passes the limit of 5% that was set beforehand, as do its trends. It had no case like this one, so this counts as unchecked.", "On 36 measured adiabatic electron affinities of transition metals' compounds (mostly oxides and carbonyls, with only two halides), ωB97M-V is off by a mean of 0.20 eV (9.8%), which passes the limit of 12% that was set beforehand, as do its trends. It had no case like this one, so this counts as unchecked.", "On 14 measured vertical detachment energies (two thirds of them of metal halides' closed-shell anions), ωB97M-V is off by a mean of 0.13 eV (2.7%), but that is too few to judge. It gave no value for 1 more. Its mean signed error is -2.0%, and its largest is 0.22 eV. Its differences between related molecules are 17% off, and 5 of the 5 that are clearly not zero have the right sign. The other methods' mean errors are PBE0-D3(BJ) 11.1% on 14, r²SCAN-D4 15.0% on 14, B2GP-PLYP-D3(BJ) 5.4% on 14, CCSD(T) 1.2% on 14.", "On 16 measured thresholds of dissociative ionisation (of halomethanes, three hydrides and three carbonyls), ωB97M-V is off by a mean of 0.25 eV (2.1%), which passes the limit of 3% that was set beforehand, as do its trends. It had no case like this one, so this counts as unchecked.", "Vertical affinities and the other thresholds have no check of their own."], "check_of_the_search": "120 of these molecules, of up to 25 atoms, were drawn at random and calculated again from other starts, with twice the search. Of 63 main-group ones, 59 kept their ionisation energies and adiabatic affinity within 0.05 eV (about 0.5% of an ionisation energy), and in 1 a value changed by over 0.2 eV or only one search found the ion. Of 57 with a transition metal, 54 kept their ionisation energies and adiabatic affinity within 0.05 eV (about 0.5% of an ionisation energy), and in none a value changed by over 0.2 eV or only one search found the ion.", "check_in_a_second_code": "Psi4 1.11 repeated ωB97M-V's single points for 56 small molecules drawn at random, from its own first guess and with no search for the electronic state. Of 99 adiabatic ionisation energies and affinities, 88 agree within 0.02 eV (about 0.2% of an ionisation energy, or 1% of an affinity), and 9 differ by over 0.1 eV. In 8 of those Psi4's total energies are the higher, as they would be if it stopped in a higher state. The median difference is 0.3 meV. ", "ionisation": {"vertical_ionisation_energy": {"eV": {"ωB97M-V": 8.6, "PBE0-D3(BJ)": 8.72, "r²SCAN-D4": 8.81, "B2GP-PLYP-D3(BJ)": 8.92, "CCSD(T)": 8.81}, "agreement": "They agree on its sign, and span 0.32 eV (4% of ωB97M-V's).", "of_which_eV": {"spin–orbit": -0.13}}, "adiabatic_ionisation_energy": {"eV": {"ωB97M-V": 8.23, "PBE0-D3(BJ)": 8.34, "r²SCAN-D4": 8.35, "B2GP-PLYP-D3(BJ)": 8.39, "CCSD(T)": 8.32}, "agreement": "They agree on its sign, and span 0.16 eV (2% of ωB97M-V's).", "of_which_eV": {"zero-point": 0.0, "spin–orbit": -0.07}}, "the_ion's_relaxation_from_the_neutral's_structure_in_ωB97M-V_eV": -0.43, "the_orbital_that_is_emptied_in_ωB97M-V": {"percent_on": {"Ir 5d": 80, "Ir 6s": 16}, "rms_radius_Å": 1.2, "without_that_electron_it_is_a": "doublet"}}, "attachment": {"vertical_electron_affinity": {"eV": {"ωB97M-V": 1.46, "PBE0-D3(BJ)": 1.59, "r²SCAN-D4": 1.66, "B2GP-PLYP-D3(BJ)": 1.45, "CCSD(T)": 1.42}, "agreement": "They agree on its sign, and span 0.24 eV (16% of ωB97M-V's).", "of_which_eV": {"spin–orbit": 0.01}}, "adiabatic_electron_affinity": {"eV": {"ωB97M-V": 1.87, "PBE0-D3(BJ)": 2.04, "r²SCAN-D4": 2.25, "B2GP-PLYP-D3(BJ)": 2.04, "CCSD(T)": 1.9}, "agreement": "They agree on its sign, and span 0.38 eV (20% of ωB97M-V's).", "of_which_eV": {"zero-point": 0.03, "spin–orbit": 0.08}}, "anion's_vertical_detachment_energy": {"eV": {"ωB97M-V": 2.65, "PBE0-D3(BJ)": 2.73, "r²SCAN-D4": 2.77, "B2GP-PLYP-D3(BJ)": 2.64, "CCSD(T)": 2.59}, "agreement": "They agree on its sign, and span 0.18 eV (7% of ωB97M-V's).", "of_which_eV": {"spin–orbit": -0.01}}, "the_ion's_relaxation_from_the_neutral's_structure_in_ωB97M-V_eV": -0.31, "the_extra_electron's_orbital_in_the_relaxed_anion_in_ωB97M-V": {"percent_on": {"C 2p": 32, "Si 3p": 17, "O 2p": 15, "Ir 5d": 15, "Ir 6s": 6, "Si 3s": 5, "beyond the free atoms' filled and partly filled shells": 7}, "rms_radius_Å": 2.3, "without_that_electron_it_is_a": "singlet"}}, "breaking": {"a_threshold_is": "The least energy that an electron has to bring, for two parts at rest in their lowest forms. An ion can appear later than that, since no barrier or rate of breaking is calculated, and attachment happens only at the molecule's resonances, which aren't calculated either. A negative threshold means that the step gives out energy. To break a bond into neutrals or an ion pair, an electron usually has to excite the molecule first, which can take several eV more than the energy given. Only the breaks that are listed were calculated, and another, such as one within a ligand or the loss of H2 or HX, may need less.", "breaks": [{"parts": [{"species": "Ir(CO)3", "name": "tricarbonyliridium", "spins": {"Ir(CO)3": "doublet", "Ir(CO)3⁺": "singlet", "Ir(CO)3⁻": "singlet"}, "in_ωB97M-V_eV": {"adiabatic ionisation energy": 7.53, "adiabatic electron affinity": 2.43}}, {"species": "SiH3", "name": "silyl radical", "spins": {"SiH3": "doublet", "SiH3⁺": "singlet", "SiH3⁻": "singlet"}, "in_ωB97M-V_eV": {"adiabatic ionisation energy": 7.97, "adiabatic electron affinity": 1.45}}], "thresholds": [{"bond dissociation energy at 0 K": "Ir(SiH3)(CO)3 → Ir(CO)3 + SiH3", "eV": {"ωB97M-V": 3.24, "PBE0-D3(BJ)": 3.08, "r²SCAN-D4": 2.95, "B2GP-PLYP-D3(BJ)": 3.24, "CCSD(T)": 3.19}, "agreement": "They agree on its sign, and span 0.29 eV (9% of ωB97M-V's).", "of_which_eV": {"zero-point": -0.13, "spin–orbit": -0.01}}, {"dissociative ionisation": "e⁻ + Ir(SiH3)(CO)3 → Ir(CO)3⁺ + SiH3 + 2 e⁻", "eV": {"ωB97M-V": 10.77, "PBE0-D3(BJ)": 10.85, "r²SCAN-D4": 10.9, "B2GP-PLYP-D3(BJ)": 10.99, "CCSD(T)": 10.79}, "agreement": "They agree on its sign, and span 0.22 eV (2% of ωB97M-V's).", "of_which_eV": {"zero-point": -0.09, "spin–orbit": -0.01}, "dissociation_energy_of_Ir(SiH3)(CO)3⁺_into_these_in_ωB97M-V_eV": 2.54}, {"dissociative ionisation": "e⁻ + Ir(SiH3)(CO)3 → Ir(CO)3 + SiH3⁺ + 2 e⁻", "eV": {"ωB97M-V": 11.21, "PBE0-D3(BJ)": 11.3, "r²SCAN-D4": 11.29, "B2GP-PLYP-D3(BJ)": 11.26, "CCSD(T)": 11.29}, "agreement": "They agree on its sign, and span 0.09 eV (1% of ωB97M-V's).", "of_which_eV": {"zero-point": -0.11, "spin–orbit": -0.01}, "dissociation_energy_of_Ir(SiH3)(CO)3⁺_into_these_in_ωB97M-V_eV": 2.98}, {"dissociative attachment": "e⁻ + Ir(SiH3)(CO)3 → Ir(CO)3⁻ + SiH3", "eV": {"ωB97M-V": 0.8, "PBE0-D3(BJ)": 0.49, "r²SCAN-D4": 0.23, "B2GP-PLYP-D3(BJ)": 0.46, "CCSD(T)": 0.59}, "agreement": "They agree on its sign, and span 0.57 eV (71% of ωB97M-V's).", "of_which_eV": {"zero-point": -0.16, "spin–orbit": -0.02}, "dissociation_energy_of_Ir(SiH3)(CO)3⁻_into_these_in_ωB97M-V_eV": 2.68}, {"dissociative attachment": "e⁻ + Ir(SiH3)(CO)3 → Ir(CO)3 + SiH3⁻", "eV": {"ωB97M-V": 1.79, "PBE0-D3(BJ)": 1.76, "r²SCAN-D4": 1.68, "B2GP-PLYP-D3(BJ)": 2.0, "CCSD(T)": 1.82}, "agreement": "They agree on its sign, and span 0.32 eV (18% of ωB97M-V's).", "of_which_eV": {"zero-point": -0.18, "spin–orbit": -0.01}, "dissociation_energy_of_Ir(SiH3)(CO)3⁻_into_these_in_ωB97M-V_eV": 3.66}, {"ion pair": "e⁻ + Ir(SiH3)(CO)3 → Ir(CO)3⁻ + SiH3⁺ + e⁻", "eV": {"ωB97M-V": 8.78, "PBE0-D3(BJ)": 8.72, "r²SCAN-D4": 8.57, "B2GP-PLYP-D3(BJ)": 8.48, "CCSD(T)": 8.68}, "agreement": "They agree on its sign, and span 0.30 eV (3% of ωB97M-V's).", "of_which_eV": {"zero-point": -0.13, "spin–orbit": -0.02}}]}, {"parts": [{"species": "Ir(SiH3)(CO)2", "name": "dicarbonyl(silyl)iridium", "spins": {"Ir(SiH3)(CO)2": "singlet", "Ir(SiH3)(CO)2⁺": "doublet", "Ir(SiH3)(CO)2⁻": "doublet"}, "in_ωB97M-V_eV": {"adiabatic ionisation energy": 7.79, "adiabatic electron affinity": 1.83}}, {"species": "CO", "name": "carbon monoxide", "spins": {"CO": "singlet", "CO⁺": "doublet"}, "in_ωB97M-V_eV": {"adiabatic ionisation energy": 14.21}, "notes": ["No form of CO⁻ was found that holds its electron and lies less than 1 eV above CO, in ωB97X-D3(BJ) and without zero-point energy."]}], "thresholds": [{"bond dissociation energy at 0 K": "Ir(SiH3)(CO)3 → Ir(SiH3)(CO)2 + CO", "eV": {"ωB97M-V": 1.73, "PBE0-D3(BJ)": 1.9, "r²SCAN-D4": 1.9, "B2GP-PLYP-D3(BJ)": 1.74, "CCSD(T)": 1.6}, "agreement": "They agree on its sign, and span 0.30 eV (17% of ωB97M-V's).", "of_which_eV": {"zero-point": -0.08, "spin–orbit": 0.01}}, {"dissociative ionisation": "e⁻ + Ir(SiH3)(CO)3 → Ir(SiH3)(CO)2⁺ + CO + 2 e⁻", "eV": {"ωB97M-V": 9.52, "PBE0-D3(BJ)": 9.93, "r²SCAN-D4": 10.08, "B2GP-PLYP-D3(BJ)": 9.94, "CCSD(T)": 9.69}, "agreement": "They agree on its sign, and span 0.56 eV (6% of ωB97M-V's).", "of_which_eV": {"zero-point": -0.08, "spin–orbit": -0.15}, "dissociation_energy_of_Ir(SiH3)(CO)3⁺_into_these_in_ωB97M-V_eV": 1.29}, {"dissociative ionisation": "e⁻ + Ir(SiH3)(CO)3 → Ir(SiH3)(CO)2 + CO⁺ + 2 e⁻", "eV": {"ωB97M-V": 15.95, "PBE0-D3(BJ)": 15.88, "r²SCAN-D4": 15.74, "B2GP-PLYP-D3(BJ)": 15.76, "CCSD(T)": 15.6}, "agreement": "They agree on its sign, and span 0.35 eV (2% of ωB97M-V's).", "of_which_eV": {"zero-point": -0.08, "spin–orbit": 0.01}, "dissociation_energy_of_Ir(SiH3)(CO)3⁺_into_these_in_ωB97M-V_eV": 7.72}, {"dissociative attachment": "e⁻ + Ir(SiH3)(CO)3 → Ir(SiH3)(CO)2⁻ + CO", "eV": {"ωB97M-V": -0.1, "PBE0-D3(BJ)": -0.04, "r²SCAN-D4": -0.14, "B2GP-PLYP-D3(BJ)": -0.1, "CCSD(T)": -0.21}, "agreement": "They leave its sign open, as one is within 0.05 eV of zero, and span 0.17 eV (170% of ωB97M-V's).", "of_which_eV": {"zero-point": -0.13, "spin–orbit": 0.0}, "dissociation_energy_of_Ir(SiH3)(CO)3⁻_into_these_in_ωB97M-V_eV": 1.78}, {"ion pair": "e⁻ + Ir(SiH3)(CO)3 → Ir(SiH3)(CO)2⁻ + CO⁺ + e⁻", "eV": {"ωB97M-V": 14.12, "PBE0-D3(BJ)": 13.93, "r²SCAN-D4": 13.7, "B2GP-PLYP-D3(BJ)": 13.93, "CCSD(T)": 13.79}, "agreement": "They agree on its sign, and span 0.42 eV (3% of ωB97M-V's).", "of_which_eV": {"zero-point": -0.13, "spin–orbit": 0.0}}]}], "notes": ["In ωB97M-V the lowest dissociative ionisation here is e⁻ + Ir(SiH3)(CO)3 → Ir(SiH3)(CO)2⁺ + CO + 2 e⁻, at 9.52 eV. It's the lowest in the other methods too.", "In ωB97M-V the lowest dissociative attachment here is e⁻ + Ir(SiH3)(CO)3 → Ir(SiH3)(CO)2⁻ + CO, at -0.10 eV. It's the lowest in the other methods too."]}, "structures": [{"species": "Ir(SiH3)(CO)3", "spin": "singlet", "spins_relaxed": ["singlet", "triplet"], "starts_relaxed": {"by the learned potential": 22, "by DFT": 2}, "in_ωB97X-D3(BJ)": {"parts": [{"part": "Ir", "count": 1, "Hirshfeld_charge_e": -0.07}, {"part": "SiH3", "count": 1, "distances_Å": {"Ir–Si": 2.443}, "Hirshfeld_charge_e": -0.09}, {"part": "CO", "count": 2, "distances_Å": {"Ir–C": 1.925}, "Hirshfeld_charge_e": 0.07}, {"part": "CO", "count": 1, "distances_Å": {"Ir–C": 1.939}, "Hirshfeld_charge_e": 0.03}], "angles_degrees": {"C–Ir–C": [97, 166], "C–Ir–Si": [82, 84, 179]}, "zero_point_energy_eV": 1.371, "atoms_Å": "Ir 0.000 0.000 0.000; Si -0.094 1.603 -1.840; H -1.278 1.354 -2.709; H 1.107 1.488 -2.714; H -0.173 3.025 -1.409; C 0.073 -1.261 -1.452; O 0.114 -1.963 -2.341; C -0.085 1.571 1.103; O -0.136 2.519 1.723; C 0.082 -1.287 1.447; O 0.133 -2.041 2.295"}}, {"species": "Ir(SiH3)(CO)3⁺", "spin": "doublet", "⟨S²⟩_in_ωB97M-V": 0.75, "starts_relaxed": {"by the learned potential": 21, "by DFT": 2}, "in_ωB97X-D3(BJ)": {"parts": [{"part": "Ir", "count": 1, "Hirshfeld_charge_e": 0.22, "Hirshfeld_spin": 0.65}, {"part": "SiH3", "count": 1, "distances_Å": {"Ir–Si": 2.391}, "Hirshfeld_charge_e": 0.2, "Hirshfeld_spin": 0.08}, {"part": "CO", "count": 3, "distances_Å": {"Ir–C": 1.965}, "Hirshfeld_charge_e": 0.19, "Hirshfeld_spin": 0.1}], "angles_degrees": {"C–Ir–C": [96, 167], "C–Ir–Si": [87, 101]}, "zero_point_energy_eV": 1.373, "atoms_Å": "Ir 0.000 0.000 0.000; Si -2.165 0.892 -0.484; H -2.219 1.063 -1.949; H -3.154 -0.090 0.007; H -2.245 2.180 0.233; C 1.157 1.424 -0.702; O 1.706 2.302 -1.139; C -0.217 0.768 1.801; O -0.342 1.220 2.821; C -0.160 -0.998 -1.691; O -0.251 -1.554 -2.662"}}, {"species": "Ir(SiH3)(CO)3⁻", "spin": "doublet", "⟨S²⟩_in_ωB97M-V": 0.76, "starts_relaxed": {"by the learned potential": 18, "by DFT": 3}, "in_ωB97X-D3(BJ)": {"parts": [{"part": "Ir", "count": 1, "Hirshfeld_charge_e": -0.16, "Hirshfeld_spin": 0.4}, {"part": "SiH3", "count": 1, "distances_Å": {"Ir–Si": 2.339}, "Hirshfeld_charge_e": -0.23, "Hirshfeld_spin": 0.14}, {"part": "CO", "count": 3, "distances_Å": {"Ir–C": 1.902}, "Hirshfeld_charge_e": -0.2, "Hirshfeld_spin": 0.15}], "angles_degrees": {"C–Ir–C": [120], "C–Ir–Si": [92]}, "zero_point_energy_eV": 1.339, "atoms_Å": "Ir 0.000 0.000 0.000; Si -0.789 -2.081 -0.717; H -1.686 -2.794 0.254; H -1.601 -2.058 -1.980; H 0.273 -3.101 -1.013; C -0.857 0.907 -1.436; O -1.401 1.401 -2.330; C 1.814 -0.547 -0.166; O 2.895 -0.943 -0.286; C -0.879 -0.153 1.681; O -1.436 -0.307 2.683"}}], "run_times": ["search over shapes, conformers and spins, with the learned potential OrbMol-v2, 2 runs (9 to 11 atoms): 27 to 35 s each on 4 vCPUs (AMD EPYC).", "ωB97X-D3(BJ) relaxations of a neutral species, with its vibrations, and its single points in four functionals and with spin–orbit coupling, and its ions at that structure, its Hartree–Fock orbitals and its dipole in small fields, in PySCF, 3 runs (7 to 11 atoms): 785 to 1,537 s each on 8 vCPUs (AMD EPYC).", "CCSD(T) in a quadruple-zeta basis, in PySCF, 12 runs (7 to 11 atoms): 336 to 7,574 s each on 32 vCPUs (AMD EPYC, Intel Xeon).", "search over the ions' shapes, conformers and spins, with the learned potential OrbMol-v2, 4 runs (4 to 11 atoms): 14 to 40 s each on 4 vCPUs (AMD EPYC).", "ωB97X-D3(BJ) relaxations of a cation, with its vibrations, and its single points in four functionals and with spin–orbit coupling, in PySCF, 3 runs (7 to 11 atoms): 483 to 1,958 s each on 8 vCPUs (AMD EPYC).", "ωB97X-D3(BJ) relaxations of an anion, with its vibrations, and its single points in four functionals and with spin–orbit coupling, in PySCF, 3 runs (7 to 11 atoms): 728 to 2,972 s each on 8 vCPUs (AMD EPYC, Intel Xeon).", "ωB97X-D3(BJ) relaxations of a neutral species, with its vibrations, and its single points in four functionals and with spin–orbit coupling, and its ions at that structure, its Hartree–Fock orbitals and its dipole in small fields, in PySCF, 2 runs (2 to 4 atoms): 21 to 38 s each on 4 vCPUs (AMD EPYC, Intel Xeon).", "CCSD(T) in a quadruple-zeta basis, in PySCF, 5 runs (2 to 4 atoms): 7 to 25 s each on 4 vCPUs (AMD EPYC).", "ωB97X-D3(BJ) relaxations of a cation, with its vibrations, and its single points in four functionals and with spin–orbit coupling, in PySCF, 2 runs (2 to 4 atoms): 26 to 35 s each on 4 vCPUs (AMD EPYC).", "ωB97X-D3(BJ) relaxations of an anion, with its vibrations, and its single points in four functionals and with spin–orbit coupling, in PySCF (4 atoms): 55 s on 4 vCPUs (AMD EPYC).", "CCSD(T) in a quadruple-zeta basis, in PySCF, 6 runs (9 atoms): 447 to 4,928 s each on 16 vCPUs (AMD EPYC, Intel Xeon).", "ωB97X-D3(BJ) relaxations of an anion, in PySCF (2 atoms): 14 s on 4 vCPUs (AMD EPYC)."]}